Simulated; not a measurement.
{"formula": "Zr2MoAl3", "space_group": "R-3m", "property": "Bader charges", "method": {"name": "r²SCAN, with Bader's analysis of the density", "program": "our DFT code", "known_error": "In our tests on over 100 crystals, our DFT code's and VASP's mean charges of an element differed by 0.01 e in the median, and by about 0.3 e at most, in perchlorates, where our DFT code's match a calculation with all the electrons."}, "notes": ["A Bader charge is not an oxidation state: in a salt it's usually smaller, and in an alloy it also counts how the atoms share the space.", "Our own script averages the atoms' charges, and gives any maximum of the density on a bond between two like atoms of a non-metal or metalloid to those atoms.", "Electrons between the atoms, as in an electride, count as an atom's unless the density has a maximum there."], "caution": "The crystal's structure or ground state is in some doubt; see the notes after the results.", "values": {"mean_charges_e": {"Zr": 1.21, "Mo": -2.32, "Al": -0.03}, "mean_basin_volumes_Å3": {"Zr": 16.5, "Mo": 27.5, "Al": 15.6}}, "structure": {"cell": {"a": 5.321, "c": 13.128}, "sites": [["Zr", "6c", 0, 0, 0.3718], ["Mo", "3a", 0, 0, 0], ["Al", "9d", 0.5, 0, 0.5]], "relaxed_in": "r²SCAN", "starting_structure": "a calculated one from the Alexandria database"}, "ground_state": {"method": "r²SCAN", "program": "our DFT code", "energy_above_hull_meV_per_atom": 22, "magnetic_order": "ferromagnetic", "kind_of_order_is_decided_in_this_method": false}, "notes_on_the_results": {"notes": ["The remaining notes are on the crystal's structure and ground state.", "The magnetic order is undecided, since the lowest states are too close to rank with confidence. DFT often gives a metal weak moments that the real one lacks, so this one's may not be real."]}, "run_times": {"this_property": ["Our DFT code, r²SCAN single point with Bader charges (6 atoms, 1,024 k-points, spin-polarised): 1.9 min on 4 vCPUs (AMD EPYC)."]}}